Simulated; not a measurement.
{"formula": "RbPuV2O8", "space_group": "C2/m", "property": "effective masses", "method": {"name": "r²SCAN without spin–orbit coupling or phonons, as the bare bands' conductivity masses, averaged over each edge's carriers at 300 K", "program": "The DFT code and BoltzTraP2 26.3.1"}, "notes": ["A carrier's mass is the harmonic mean over directions.", "The distance to the next band is the least at one k-point, among the states within 0.1 eV of the edge.", "A density-of-states mass is that of one band with both spins which would hold as many carriers.", "The moments are held in their order, which a real crystal may have lost at 300 K. Another order, even of nearly the same energy, can halve or double a heavy mass.", "Values are capped at 50 mₑ. A heavier mass is only rough, and the interpolation's noise can make it far too light.", "In reality an actinide's 5f bands are much changed by spin–orbit coupling and by correlation, which are left out, so the figures for any edge that is made of them are only a rough guide.", "Coordinates of k are in the reciprocal axes of the conventional cell.", "The remaining notes are on the crystal's structure and ground state.", "A partly filled 5f shell has several states in r²SCAN, and a calculation can end in one that is up to 0.1 eV per atom above the lowest, with another gap and another ranking of the magnetic orders.", "r²SCAN puts the filled 5f levels of plutonium too high and the empty ones too low, so the real gap may be much wider than r²SCAN's, as it was by 1.5 to 2 eV in our tests of three dioxides.", "r²SCAN can choose the wrong magnetic order, or give one to a crystal that really has none."], "caution": "Some of these results are doubtful; see the notes after them.", "values": {"electron_mass_mₑ": "over 50", "electron_masses_by_direction_mₑ": {"along a": "over 50", "along b": "over 50", "normal to the ab plane": "over 50"}, "electron_density_of_states_mass_mₑ": 23, "effective_density_of_conduction_states_at_300_K_per_cm3": 2.7e+21, "conduction_bottom_at": "zone-boundary point k = (1, 0, −0.5)", "distance_to_the_next_conduction_band_of_its_spin_eV": 0.06, "distance_to_the_conduction_bottom_of_the_other_spin_eV": 0.4, "hole_mass_mₑ": 3.1, "hole_masses_by_direction_mₑ": {"along b": 1.2, "along a": 6.6, "normal to the ab plane": "over 50"}, "hole_density_of_states_mass_mₑ": 3.5, "effective_density_of_valence_states_at_300_K_per_cm3": 1.7e+20, "valence_top_at": "Γ", "distance_to_the_next_valence_band_of_its_spin_eV": 0.15, "distance_to_the_valence_top_of_the_other_spin_eV": 0.69}, "structure": {"cell": {"a": 9.222, "b": 5.848, "c": 8.214, "beta": 93.53}, "sites": [["Rb", "2a", 0, 0, 0], ["Pu", "2c", 0, 0, 0.5], ["V", "4i", 0.3693, 0, 0.709], ["O", "4i", 0.2257, 0, 0.5627], ["O", "4i", 0.3134, 0, 0.8913], ["O", "8j", 0.0272, 0.2519, 0.3173]], "relaxed_in": "r²SCAN", "starting_structure": "a calculated one from the Alexandria database"}, "ground_state": {"method": "r²SCAN", "program": "dft", "energy_above_hull_meV_per_atom": 31, "magnetic_order": "ferromagnetic", "kind_of_order_is_decided_in_this_method": false}, "notes_on_the_results": {"notes": ["Electrons, whose edge lies at the zone-boundary point k = (1, 0, −0.5): 210 mₑ along a, 390 along b and 13000 normal to the ab plane, with a harmonic mean of 400. Their density-of-states mass, that of one band with both spins which would hold as many carriers as all their valleys do, is 22.8 mₑ. At the edge's own wavevector, the next band of its spin lies 0.66 eV higher. Among the states within 0.1 eV of the edge, that vertical distance falls to about 0.06 eV. The other spin's edge lies about 0.40 eV higher.", "Holes, whose edge lies at Γ: 1.25 mₑ along b, 6.59 along a and 1400 normal to the ab plane, with a harmonic mean of 3.15. Their density-of-states mass, that of one band with both spins which would hold as many carriers as all their valleys do, is 3.51 mₑ. At the edge's own wavevector, the next band of its spin lies 0.33 eV lower. Among the states within 0.1 eV of the edge, that vertical distance falls to about 0.15 eV. The other spin's edge lies about 0.69 eV lower.", "HSE06 puts the conduction bottom at zone-boundary point k = (0.5, 0.5, 0), so the electrons' masses may differ from these.", "HSE06 puts the valence top at zone-boundary point k = (0.5, 0.5, 0), so the holes' masses may differ from these.", "The gap of these bands, 1.22 eV, is well under HSE06's, 2.63, so their edges may be other states than the real ones, or have other shapes.", "The remaining notes are on the crystal's structure and ground state.", "The ground state's moments on plutonium are the spins alone, without the orbital moments that spin–orbit coupling brings. The real moments on plutonium, and their order, may be quite different, or they may vanish.", "The magnetic order is undecided, since the states that were compared may fill their orbitals differently."], "on_the_method": {"known_error": "We have no test on magnets or on bands as narrow as its electrons' and holes', whose masses depend strongly on the functional, and whose real carriers often hop as small polarons."}}, "run_times": {"this_property": ["r²SCAN single point with band energies, 5 runs (12 atoms, 48 k-points, spin-polarised): from 20 s (bands at 72 k-points) to 45 s (bands at 320 k-points) on 16 vCPUs (Intel Xeon), summing to 3.0 min.", "r²SCAN single point with band energies (12 atoms, 48 k-points, bands at 1 k-point, spin-polarised): 45 s on 4 vCPUs (Intel Xeon).", "BoltzTraP2, band interpolation and Boltzmann transport (12 atoms, 8 bands, 580 irreducible k-points): 6 s on 4 vCPUs (AMD EPYC).", "Together these used 51 vCPU-minutes."]}}